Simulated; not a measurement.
{"formula": "Na2PaBr6", "space_group": "P-31c", "property": "magnetic ground state among collinear orders", "method": {"name": "r²SCAN+rVV10", "program": "dft", "known_error": "On compounds of Ce, Yb and the actinides in our tests, it told rightly whether a magnet has a net moment or is an antiferromagnet in 29 of 41, and gave moments to 30 of 43 that have no magnetic order. Its competing phases and elements may have used any of our builds. Put on one zero, their energies agreed within 0.13 meV per atom in nine of ten, but about one magnetic run in fifty ended in another state."}, "notes": ["The moments are spins alone, and a site's is that within a sphere whose radius is about 0.4 of its atom's shortest bond.", "The values with spin–orbit coupling rest on a further run, with no atom moved and the spins started along c. All the others leave it out.", "Few compounds of Pa have been made, so a missing competing phase is likelier than usual.", "A partly filled 5f shell has several states in r²SCAN, and a calculation can end in one that is up to 0.1 eV per atom above the lowest, with another gap and another ranking of the magnetic orders.", "The moments on protactinium are the spins alone, without the orbital moment, which opposes the spin and is usually as large or larger. The real moments on protactinium, and their order, may be quite different, or they may vanish.", "r²SCAN puts the filled 5f levels of protactinium too high and the empty ones too low, so the real gap may be much wider than r²SCAN's, as it was by 1.5 to 2 eV in our tests of three dioxides.", "With spin–orbit coupling a gap in r²SCAN+rVV10 is usually too narrow, so it needn't be nearer the real one than the gap without."], "caution": "Some of these results are doubtful; see the notes after them.", "values": {"magnetic_order": "ferromagnetic", "kind_of_order_is_decided_in_this_method": false, "net_moment_μB_per_formula_unit": 1.0, "magnetisation_T": 0.04, "site_moments_μB": {"Pa": 0.97}, "with_spin_orbit": {"sizes_of_spin_moments_μB": {"Pa": 0.9}, "net_spin_moment_μB_per_formula_unit": 0.94}, "without_it_on_the_same_k_points": {"sizes_of_spin_moments_μB": {"Pa": 0.97}, "net_spin_moment_μB_per_formula_unit": 1.0}, "list_of_orders": [{"order": "spins opposed in none of the Pa–Pa pairs at 7.28 Å and all at 7.58 Å", "energy_meV_per_magnetic_atom": 0.0}, {"order": "spins opposed in none of the Pa–Pa pairs at 7.28 Å and half at 7.58 Å", "energy_meV_per_magnetic_atom": 0.0}, {"order": "parallel spins", "energy_meV_per_magnetic_atom": 0}, {"order": "spins opposed in 2/3 of the Pa–Pa pairs at 7.28 Å and 2/3 at 7.58 Å", "energy_meV_per_magnetic_atom": 0.1}]}, "structure": {"cell": {"a": 7.276, "c": 12.608}, "sites": [["Na", "2a", 0, 0, 0.25], ["Na", "2c", "1/3", "2/3", 0.25], ["Pa", "2d", "2/3", "1/3", 0.25], ["Br", "12i", 0.0153, 0.3477, 0.6238]], "relaxed_in": "r²SCAN+rVV10", "starting_structure": "a guess, made by putting other elements into another crystal's structure, and relaxing or resizing it with learned potentials"}, "ground_state": {"method": "r²SCAN+rVV10", "program": "dft", "energy_above_hull_meV_per_atom": 0}, "notes_on_the_results": {"notes": ["By their coarse meshes of k-points, the list's energies can be several meV off.", "The magnetic order is undecided, since the lowest states are too close to rank with confidence. One of them has opposed spins and no net moment, and the values are for another. The spins lie 7.3 Å or more apart and hardly couple, so they would be paramagnetic at all but the lowest temperatures.", "This is the lowest state found from 12 collinear starts. The list's distances and energies, per Pa, are from rougher runs with fewer k-points, on the structure relaxed from parallel spins. With the full k-points, and relaxed only where that promised a gain, the best other state lies within 0.1 meV per Pa of it. The list leaves out further states, from +0.1 up."]}}